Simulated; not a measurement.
{"formula": "CuV4O11", "space_group": "Cm", "property": "Bader charges", "method": {"name": "r²SCAN, with Bader's analysis of the density", "program": "our DFT code", "known_error": "In our tests on over 100 crystals, our DFT code's and VASP's mean charges of an element differed by 0.01 e in the median, and by about 0.3 e at most, in perchlorates, where our DFT code's match a calculation with all the electrons."}, "notes": ["Sites are numbered by element in the order of the structure's list, and are given only where an element's atoms differ by 0.05 e or more.", "A Bader charge is not an oxidation state: in a salt it's usually smaller, and in an alloy it also counts how the atoms share the space.", "Our own script averages the atoms' charges, and gives any maximum of the density on a bond between two like atoms of a non-metal or metalloid to those atoms.", "The remaining notes are on the crystal's structure and ground state.", "r²SCAN can choose the wrong magnetic order, or give one to a crystal that really has none."], "caution": "The crystal's structure or ground state is in some doubt; see the notes after the results.", "structure": {"cell": {"a": 15.098, "b": 3.519, "c": 7.192, "beta": 105.97}, "sites": [["Cu", "2a", 0, 0, 0], ["V", "2a", 0.1112, 0, 0.667], ["V", "2a", 0.3372, 0, 0.6905], ["V", "2a", 0.6725, 0, 0.3565], ["V", "2a", 0.8771, 0, 0.3373], ["O", "2a", 0.0049, 0, 0.5219], ["O", "2a", 0.0957, 0, 0.8857], ["O", "2a", 0.1893, 0, 0.4346], ["O", "2a", 0.2622, 0, 0.8146], ["O", "2a", 0.3767, 0, 0.4111], ["O", "2a", 0.4421, 0, 0.8529], ["O", "2a", 0.5734, 0, 0.1948], ["O", "2a", 0.6391, 0, 0.6125], ["O", "2a", 0.7537, 0, 0.2233], ["O", "2a", 0.828, 0, 0.601], ["O", "2a", 0.9155, 0, 0.147]], "relaxed_in": "r²SCAN", "starting_structure": "a calculated one from the Materials Project"}, "values": {"mean_charges_e": {"Cu": 1.36, "V": 2.32, "O": -0.97}, "charges_of_unlike_sites_e": {"V1": 2.32, "V2": 2.29, "V3": 2.32, "V4": 2.37, "O1": -0.91, "O2": -0.87, "O3": -1.13, "O4": -0.84, "O5": -1.04, "O6": -0.97, "O7": -0.86, "O8": -1.09, "O9": -0.91, "O10": -1.16, "O11": -0.84}, "mean_basin_volumes_Å3": {"Cu": 9.3, "V": 6.6, "O": 13.5}}, "ground_state": {"method": "r²SCAN", "program": "our DFT code", "energy_above_hull_meV_per_atom": 33, "magnetic_order": "ferromagnetic", "kind_of_order_is_decided_in_this_method": false}, "notes_on_the_results": {"notes": ["The remaining notes are on the crystal's structure and ground state.", "The magnetic order is undecided, since the lowest states are too close to rank with confidence.", "Without a U, the gap in r²SCAN of a compound with moments on an open d shell can be several times too narrow."]}, "run_times": {"this_property": ["Our DFT code, r²SCAN single point with Bader charges (16 atoms, 288 k-points, spin-polarised): 65 s on 16 vCPUs (Intel Xeon)."]}}